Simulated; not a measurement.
{"formula": "DyNi2Ge2", "space_group": "I4/mmm", "property": "surface energy and work function", "of": {"face": "(1 0 1)", "termination": "half a plane of Dy, with Ni at 0.93 Å beneath it as cut"}, "method": {"name": "r²SCAN on a slab", "program": "our DFT code", "known_error": "In our r²SCAN tests, work functions were 0.2 eV too low on average and up to 0.7 (37 faces of 16 crystals), and five elements' mean surface energies within 21% of measurement; compounds' are untested."}, "notes": ["The slab has no spin, so any moment that Ni would take up at the face is left out.", "The surface stress is rough: in our test on one face of a metal, it went from 0.8 to 1.9 N/m with the mesh and the thickness.", "The cut leaves half of one plane on each side, and a face that ends in a whole plane can have very different values.", "The cut breaks 18.9 Dy–Ge (3.12 Å), 18.9 Dy–Ni (3.16 Å), 9.4 Ni–Ge (2.33 Å) and 9.4 Ni–Ni (2.85 Å) bonds per nm², for the two new faces together.", "The slab is bare and stoichiometric. A learned potential (PET-OMat) chose its cut and starting positions, from which r²SCAN relaxed it. A reconstruction may have been missed, and no other thickness was tried.", "The remaining notes are on the crystal's structure and ground state.", "Dy is calculated as trivalent, with its 4f electrons held in the core, so their moment and levels are left out. Its PAW file is pslibrary's, regenerated with an added f projector that was set by agreement with VASP."], "values": {"surface_energy_J_per_m2": 1.6, "work_function_eV": 3.56, "tensile_surface_stress_averaged_over_directions_N_per_m": 0.8, "outer_atoms_move_out_from_slab_middle_A": {"Dy": -0.38}}, "structure": {"cell": {"a": 4.035, "c": 9.709}, "sites": [["Dy", "2a", 0, 0, 0], ["Ni", "4d", 0, 0.5, 0.25], ["Ge", "4e", 0, 0, 0.3707]], "relaxed_in": "r²SCAN", "starting_structure": "a calculated one from the Materials Project", "slab": {"atoms": 40, "thickness_A": 14.9, "surface_cell": {"a": 4.04, "b": 10.51, "gamma": 90.0}}}, "ground_state": {"method": "r²SCAN", "program": "our DFT code", "energy_above_hull_meV_per_atom": 0, "magnetic_order_without_4f_moments": "none"}, "notes_on_the_results": {"notes": ["Another cut of this face gives 1.65 J/m², as the mean of its two sides."]}, "run_times": {"this_property": ["The learned potential PET-OMat, first guess at the structure, which DFT may not use (5 atoms): 11 s on 4 vCPUs (AMD EPYC).", "The learned potential PET-OMat, screening and relaxations of candidate slabs, 3 runs (at most 112 atoms): from 32 s (1 face) to 2.5 min (13 faces) on 16 vCPUs, summing to 3.6 min.", "Our DFT code, r²SCAN relaxation in a fixed cell, 4 runs (cell with vacuum): from 27 s (15 atoms, 81 k-points, 4 steps) to 84 s (30 atoms, 45 k-points, 5 steps) on 16 vCPUs (Intel Xeon), summing to 4.2 min.", "Our DFT code, r²SCAN single point, 4 runs: from 76 s (10 atoms, 1,512 k-points) to 2.9 min (40 atoms, 84 k-points, cell with vacuum) on 16 vCPUs (Intel Xeon), summing to 6.7 min.", "Our DFT code, r²SCAN single point, 4 runs: from 20 s (5 atoms, 14×14×14 k-mesh) to 1.8 min (15 atoms, 196 k-points, cell with vacuum) on 4 vCPUs (Intel Xeon), summing to 5.3 min.", "Together these used 4.2 vCPU-hours.", "These runs were for 4 cuts of its faces together."]}}